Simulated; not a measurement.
{"formula": "SrCuAs", "space_group": "P6_3/mmc", "property": "point defect", "of": {"defect": "Sr on Cu's site"}, "method": {"name": "HSE06 supercell at one k-point, with the atoms held where r²SCAN left them after a search in PBEsol, and corrected for its size", "program": "VASP 6.6.1, with our DFT code for the band gap and the permittivities, and pydefect 0.10.1 for the correction", "known_error": "This sort of defect wasn't checked systematically, but donors' levels deeper than 0.1 eV were 0.3 eV from measured ones on average, and anion vacancies' 0.5 eV."}, "notes": ["Charges from +1 to −1 were calculated, in a supercell of 48 atoms whose images lie 11.2 Å apart. There, at one mean-value k-point, away from Γ, VASP relaxed ten defect structures with PBEsol, and then, with r²SCAN, the best at each charge that the defect held. A relaxation stops, often at its first step in the second functional, once it is predicted to gain under 4 meV more in the first or 8 meV in the second, and that gain is counted. One that runs out of steps may have up to 50 meV left. The size correction (after Kumagai and Oba) uses a static permittivity of 16.5 to 19.2 by axis.", "Only the nearest neighbours are listed, so longer bonds may be left out.", "A shallow level's depth isn't the hybrid's own, since the model takes its mass and permittivity from the study in r²SCAN."], "caution": "Some of these results are doubtful; see the notes after them.", "values": {"host_band_gap_eV": 0.54, "stable_charges": [1, 0], "transition_levels": [{"charges": "+1/0", "above_valence_band_eV": 0.51, "below_conduction_band_eV": 0.03, "kind": "shallow donor"}]}, "structure": {"cell": {"a": 4.248, "c": 8.566}, "sites": [["Sr", "2a", 0, 0, 0], ["Cu", "2c", "1/3", "2/3", 0.25], ["As", "2d", "1/3", "2/3", 0.75]], "relaxed_in": "r²SCAN", "starting_structure": "a calculated one from the Materials Project"}, "ground_state": {"method": "r²SCAN", "program": "our DFT code", "energy_above_hull_meV_per_atom": 0, "magnetic_order": "none"}, "notes_on_the_results": {"notes": ["VASP then ran HSE06 on two of the defect's structures and on the perfect cell, with the atoms held. Those are the states that were stable in r²SCAN or might become so, and the hybrid hasn't tested any other charge. The valence-band top is the perfect cell's highest level, moved by r²SCAN's step from its k-point to the true top, and the gap of 0.5 eV is HSE06's by our DFT code.", "As the Fermi level rises through the gap, the defect's charge goes from +1 to 0. (+1/0) is shallow: no deeper state of its electron was found, and a hydrogen-like model with a calculated band mass of 0.68 free-electron masses binds it by roughly 0.028 eV. No negative state was found to be stable in the gap.", "Counting from the valence-band top, the study from r²SCAN's energies, in the same gap, has (+1/0) shallow, about 0.028 eV from the conduction-band bottom by a hydrogen-like model.", "At a charge of +1, it has 4 As at 2.82 to 3.15 Å and 3 Sr at 3.13 Å, where Cu had 3 As at 2.45 Å and 3 Sr at 3.26 Å, and lies 0.9 Å off the site.", "In HSE06 some of the charge is in a band at a charge of 0, so that state is left out.", "At a charge of −1 the extra electrons spread widely from each of the search's usual starting structures that settled in PBEsol, whose conduction band lies too low. So four distorted starting structures were relaxed again at a k-point where that band lies 0.17 eV higher. None gave a settled structure with those electrons localised in the gap. A DX centre isn't ruled out.", "These further numbers aren't settled. A state at a charge of 0 isn't counted, since some of the charge is in a band. If it is counted, then by HSE06's own states, at +1 and 0, (+1/0) lies 0.03 eV below the conduction-band bottom. The energy of so spread an electron depends on the cell. At its one k-point, the perfect crystal's lowest empty level lies 0.22 eV above the conduction-band bottom, and the electron gains up to 0.12 eV by exchange with itself.", "The remaining notes are on the crystal's structure and ground state.", "In r²SCAN, a gap as narrow as this crystal's is often half the real one, or less."]}, "run_times": {"this_property": ["Our DFT code, r²SCAN single point (6 atoms, 81 k-points): 6 s on 4 vCPUs (AMD EPYC).", "Our DFT code, HSE06 single point with band energies, 2 runs (6 atoms, 196 k-points): 44 s (bands at 3 k-points) and 57 s (bands at 1 k-point) on 16 vCPUs (AMD EPYC).", "Our DFT code, r²SCAN single point with band energies (6 atoms, 196 k-points, bands at 4 k-points): 8 s on 4 vCPUs (AMD EPYC).", "Our DFT code, r²SCAN DFPT Γ-point phonons, permittivity and Born charges with their ground state (6 atoms, 405 k-points, further k-points of its own for the field's response): 66 s on 16 vCPUs (AMD EPYC).", "pydefect, finite-size charge corrections, 10 runs: 2 s each on 4 vCPUs, summing to 20 s.", "Its runs, timed or not, include those on the perfect crystal, and the semilocal search for the defect's structures."]}}